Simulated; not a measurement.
{"material": "amorphous SiO₂/largely crystalline HfO₂ with an oxide layer of 50% In and 50% Na", "family": "dipole layers between amorphous silica and largely crystalline hafnia", "design": {"dopant": "Na", "codopant": "In", "share": 50}, "added_cations_1e14_per_cm2": {"In": 3.63, "Na": 3.63}, "method": "Learned potentials made this structure. NEP89 quenched the two films, and PET-MAD relaxed them, and then, with every mass set to 25 u, melted the middle of the stack at 5000 K, held it at 3200 K for 4.5 ps, cooled it to 1400 K in 9 ps and then to 100 K, and relaxed it. r²SCAN at 500 eV (PAW, Γ point, dipole correction) then relaxed it for up to 12 steps, towards 0.12 eV/Å. Atoms tagged 0 stayed where the potentials put them, and those tagged 2 moved as one body. The undoped stacks' and crystalline oxides' values were calculated beforehand in the DFT code, with the same PAW files. A threshold shift is the vacuum step of a blank, which is the same stack with a layer of HfO₂, less this stack's.", "check_against_measurements": "This method missed its check: for six elements, differences between mean shifts were 0.32 V off, where 0.25 was allowed and predicting no change gives 0.44. That supports a large change's direction, and not its size. The other quantities are unchecked. No measured shift was compared for In. No measured shift was compared for Na.", "limits": "There is no silicon channel, gate metal or fixed charge, and the layer was put at the interface by hand. The potentials have no explicit long-range electrostatics. PET-MAD's energies favour large dipoles more than r²SCAN's do, so it probably exaggerates differences between layers. The slab's free faces can set its gap. The melt's height is fixed by an assumed volume for each oxide, which the added thickness mostly repeats.", "note": "This is one small glass. Its step scatters from glass to glass by 0.6 to 1.2 V, depending on the layer, so only the mean of many is a prediction. A state's shares are as the DFT code divides it among the atoms, and another division would give other shares.", "zero_of_the_shifts": "The blank only adds HfO₂ to HfO₂, which should shift nothing, yet its vacuum step lies 0.26 ± 0.05 V from that of the stack with no layer, for an unknown cause. So the zero of these shifts is unsure by about that much, and those from the blank were mostly more negative than the measured ones.", "threshold_shift_of_all_cells_V": {"mean": -0.918, "standard_error": 0.085, "cells": 128, "mean_from_the_stack_with_no_layer": -0.653}, "r2SCAN": {"vacuum_step_hafnia_less_silica_eV": -0.267, "slab_gap_eV": 3.296, "highest_filled_state_shares": {"O": 0.93, "Si": 0.0, "Hf": 0.02, "Na": 0.01, "In": 0.04}, "lowest_empty_state_shares": {"O": 0.57, "Si": 0.06, "Hf": 0.03, "Na": 0.05, "In": 0.29}, "threshold_shift_V": -1.628, "largest_force_left_eV_per_angstrom": 0.096, "dopants": {"In": {"effective_coordination_number": 4.68, "oxygen_bond_angstrom": 2.102, "share_of_its_oxygens_on_Si": 0.47, "share_of_its_oxygens_on_Hf": 0.59}, "Na": {"effective_coordination_number": 3.8, "oxygen_bond_angstrom": 2.386, "share_of_its_oxygens_on_Si": 0.67, "share_of_its_oxygens_on_Hf": 0.4}}, "Si_O_Si_bridges": 42, "oxygens_on_one_Si": 12, "O_O_bonds": 0}, "structure_from_the_learned_potentials": {"cell_angstrom": [10.5, 10.5, 29.0], "elements": "O O O O Si Si O Si Si Si Si O O Si O O O O Si O O O Si O O O Si Si O Si Si Si Si O O O O Si O O O Si O Si O O O O Si O O O O O O Si Si O Si O O O O O Si O O O O Si O O Hf O O O O O O O O O O O O O O Hf O Hf O Hf O O Hf O O O O O Hf Hf O Hf O O O O O Hf O Hf Hf Hf O Hf O Hf O Hf O O O O O O Hf Hf Hf O Hf O O O Hf Hf Hf O O O O Hf Hf O Na O O O O In In Na O Na In O In Na O O", "tags": "1110011010111111010010010010010001010111011110111000001101001110101001011121111211222112221122121211212122222221122212121212111222121121211211121111111111111111", "positions_angstrom": [[1.407, 4.054, 11.336], [10.367, 6.276, 13.182], [3.508, 4.606, 12.832], [1.158, 9.436, 7.538], [10.282, 9.322, 8.345], [7.104, 4.354, 11.777], [2.865, 10.27, 13.332], [3.871, 9.848, 6.853], [2.128, 3.757, 12.747], [7.702, 5.45, 6.804], [4.045, 0.124, 9.77], [4.205, 6.701, 11.131], [0.89, 6.497, 10.692], [8.323, 10.04, 13.546], [8.399, 1.108, 13.915], [6.724, 9.61, 13.636], [6.388, 6.367, 6.605], [1.118, 4.133, 13.988], [8.786, 3.986, 9.197], [4.925, 8.612, 6.683], [10.29, 4.502, 9.335], [4.45, 1.598, 9.174], [5.206, 7.167, 7.366], [8.728, 9.862, 11.933], [5.641, 7.363, 8.931], [8.546, 9.056, 5.765], [3.811, 6.194, 12.649], [4.771, 2.083, 7.661], [7.656, 3.997, 6.07], [1.103, 5.007, 10.073], [1.164, 9.407, 5.927], [3.706, 4.853, 8.261], [9.131, 0.048, 6.168], [4.875, 4.872, 9.377], [3.899, 6.18, 7.325], [8.197, 3.757, 10.688], [9.299, 10.493, 7.797], [7.686, 4.746, 14.92], [6.94, 9.792, 16.25], [4.969, 6.687, 13.609], [9.624, 7.906, 7.884], [10.303, 9.806, 11.506], [2.381, 6.937, 12.899], [0.16, 5.357, 14.496], [5.208, 9.915, 10.55], [0.422, 7.996, 5.519], [0.577, 0.617, 12.029], [6.605, 5.745, 11.062], [5.383, 6.22, 10.114], [3.931, 3.467, 7.429], [6.352, 2.299, 7.529], [4.395, 0.877, 6.618], [0.125, 0.099, 5.461], [2.744, 9.601, 5.668], [0.664, 4.196, 17.522], [2.22, 0.714, 12.225], [9.46, 7.758, 6.249], [0.538, 8.583, 12.232], [7.792, 2.586, 6.875], [8.871, 6.288, 6.028], [7.626, 4.806, 13.268], [9.312, 4.722, 15.117], [6.098, 3.137, 12.12], [8.246, 1.367, 5.886], [5.925, 9.942, 15.052], [8.867, 2.793, 8.086], [5.27, 0.942, 14.849], [2.251, 5.004, 8.96], [7.91, 5.144, 8.41], [0.924, 7.044, 12.211], [3.472, 9.816, 8.441], [10.322, 9.52, 9.923], [4.462, 0.573, 19.364], [0.816, 0.776, 17.884], [1.546, 9.521, 23.536], [5.677, 9.333, 19.32], [2.859, 7.668, 17.992], [8.504, 4.426, 17.837], [5.772, 6.049, 19.75], [6.789, 6.022, 23.539], [6.874, 5.902, 15.742], [3.194, 4.335, 17.915], [1.861, 7.77, 21.719], [9.604, 9.525, 23.486], [9.6, 6.03, 23.494], [7.082, 3.316, 15.466], [0.496, 2.634, 19.637], [5.641, 0.773, 23.107], [4.391, 4.28, 21.526], [8.233, 6.026, 22.017], [6.131, 1.193, 18.438], [4.412, 7.653, 19.346], [4.391, 0.773, 21.521], [7.117, 4.275, 21.723], [7.124, 5.995, 18.254], [7.116, 0.774, 21.723], [3.233, 5.989, 19.911], [4.347, 6.033, 23.484], [8.522, 6.02, 19.86], [8.085, 7.829, 18.076], [5.645, 4.274, 23.111], [7.288, 9.781, 18.209], [7.115, 7.774, 21.725], [4.456, 4.402, 19.46], [1.864, 0.773, 21.719], [9.643, 0.774, 21.533], [9.603, 2.524, 23.488], [6.79, 9.524, 23.539], [1.862, 4.276, 21.713], [2.979, 9.522, 22.003], [4.348, 9.525, 23.476], [9.984, 0.837, 19.418], [1.832, 9.49, 18.124], [0.398, 0.772, 23.114], [9.642, 4.276, 21.534], [5.641, 7.774, 23.111], [3.19, 9.468, 19.871], [0.399, 4.273, 23.114], [1.825, 9.472, 15.995], [0.396, 7.771, 23.117], [0.523, 6.166, 19.139], [1.545, 6.019, 23.537], [8.496, 9.654, 19.866], [1.546, 2.526, 23.53], [5.979, 4.028, 18.167], [3.566, 2.455, 19.754], [7.491, 2.637, 18.022], [2.982, 6.024, 22.006], [8.231, 9.524, 22.015], [4.348, 2.525, 23.475], [9.993, 4.394, 19.277], [6.79, 2.524, 23.535], [5.509, 7.204, 17.586], [2.439, 2.274, 15.882], [8.233, 2.524, 22.013], [9.754, 7.824, 19.349], [2.98, 2.526, 22.001], [8.634, 0.9, 17.811], [8.38, 2.596, 19.807], [9.644, 7.771, 21.533], [0.176, 8.259, 17.573], [1.915, 5.861, 17.463], [4.978, 6.973, 15.65], [4.39, 7.772, 21.523], [0.09, 2.327, 15.474], [3.424, 5.93, 15.932], [2.501, 2.215, 12.79], [9.234, 9.078, 14.41], [3.458, 0.336, 17.679], [6.63, 2.129, 13.788], [0.199, 8.402, 15.536], [4.627, 8.992, 12.487], [0.491, 9.508, 19.712], [7.255, 9.629, 10.027], [3.104, 0.429, 15.342], [2.757, 0.412, 10.739], [1.994, 2.518, 17.947], [4.209, 3.698, 15.945], [0.778, 6.339, 15.632], [4.661, 8.954, 15.221]]}, "structure_after_r2SCAN": {"cell_angstrom": [10.5, 10.5, 29.0], "elements": "O O O O Si Si O Si Si Si Si O O Si O O O O Si O O O Si O O O Si Si O Si Si Si Si O O O O Si O O O Si O Si O O O O Si O O O O O O Si Si O Si O O O O O Si O O O O Si O O Hf O O O O O O O O O O O O O O Hf O Hf O Hf O O Hf O O O O O Hf Hf O Hf O O O O O Hf O Hf Hf Hf O Hf O Hf O Hf O O O O O O Hf Hf Hf O Hf O O O Hf Hf Hf O O O O Hf Hf O Na O O O O In In Na O Na In O In Na O O", "tags": "1110011010111111010010010010010001010111011110111000001101001110101001011121111211222112221122121211212122222221122212121212111222121121211211121111111111111111", "positions_angstrom": [[1.41, 4.134, 11.341], [10.405, 6.293, 13.1], [3.56, 4.64, 12.802], [1.158, 9.436, 7.538], [10.282, 9.322, 8.345], [7.114, 4.368, 11.752], [2.9, 10.326, 13.289], [3.871, 9.848, 6.853], [2.174, 3.802, 12.722], [7.702, 5.45, 6.804], [4.038, 0.127, 9.765], [4.198, 6.696, 11.08], [0.91, 6.565, 10.628], [8.359, 10.057, 13.5], [8.464, 1.124, 13.865], [6.755, 9.658, 13.556], [6.388, 6.367, 6.605], [1.184, 4.177, 13.969], [8.786, 3.986, 9.197], [4.925, 8.612, 6.683], [10.281, 4.527, 9.342], [4.45, 1.598, 9.174], [5.206, 7.167, 7.366], [8.762, 9.878, 11.888], [5.641, 7.363, 8.931], [8.546, 9.056, 5.765], [3.844, 6.228, 12.616], [4.771, 2.083, 7.661], [7.656, 3.997, 6.07], [1.098, 5.052, 10.061], [1.164, 9.407, 5.927], [3.706, 4.853, 8.261], [9.131, 0.048, 6.168], [4.892, 4.866, 9.357], [3.899, 6.18, 7.325], [8.19, 3.737, 10.672], [9.299, 10.493, 7.797], [7.765, 4.778, 14.854], [7.018, 9.825, 16.154], [5.03, 6.751, 13.522], [9.624, 7.906, 7.884], [10.34, 9.841, 11.49], [2.413, 6.966, 12.854], [0.226, 5.412, 14.435], [5.193, 9.908, 10.548], [0.422, 7.996, 5.519], [0.589, 0.663, 12.012], [6.624, 5.758, 11.031], [5.391, 6.216, 10.098], [3.931, 3.467, 7.429], [6.352, 2.299, 7.529], [4.395, 0.877, 6.618], [0.125, 0.099, 5.461], [2.744, 9.601, 5.668], [0.774, 4.253, 17.411], [2.235, 0.756, 12.188], [9.46, 7.758, 6.249], [0.594, 8.629, 12.213], [7.792, 2.586, 6.875], [8.871, 6.288, 6.028], [7.692, 4.829, 13.209], [9.385, 4.764, 15.049], [6.096, 3.173, 12.114], [8.246, 1.367, 5.886], [5.976, 9.985, 14.986], [8.867, 2.793, 8.086], [5.334, 0.987, 14.802], [2.251, 5.004, 8.96], [7.91, 5.144, 8.41], [0.963, 7.087, 12.157], [3.472, 9.816, 8.441], [10.36, 9.531, 9.913], [4.595, 0.631, 19.253], [0.947, 0.843, 17.782], [1.69, 9.584, 23.423], [5.804, 9.396, 19.214], [2.987, 7.729, 17.87], [8.621, 4.482, 17.727], [5.9, 6.121, 19.648], [6.932, 6.086, 23.425], [6.946, 5.94, 15.64], [3.312, 4.422, 17.82], [2.005, 7.834, 21.606], [9.748, 9.589, 23.373], [9.744, 6.093, 23.38], [7.174, 3.348, 15.407], [0.627, 2.697, 19.527], [5.785, 0.836, 22.994], [4.535, 4.344, 21.413], [8.377, 6.09, 21.903], [6.261, 1.248, 18.338], [4.534, 7.722, 19.236], [4.535, 0.836, 21.408], [7.26, 4.338, 21.61], [7.243, 6.054, 18.164], [7.259, 0.838, 21.609], [3.362, 6.063, 19.799], [4.491, 6.096, 23.371], [8.65, 6.077, 19.749], [8.206, 7.887, 17.972], [5.789, 4.338, 22.997], [7.41, 9.841, 18.108], [7.259, 7.838, 21.612], [4.581, 4.476, 19.358], [2.008, 0.836, 21.606], [9.787, 0.838, 21.419], [9.746, 2.588, 23.374], [6.934, 9.588, 23.425], [2.005, 4.34, 21.6], [3.123, 9.586, 21.889], [4.492, 9.589, 23.362], [10.105, 0.897, 19.307], [1.952, 9.546, 18.024], [0.542, 0.836, 23.0], [9.786, 4.34, 21.42], [5.784, 7.837, 22.998], [3.318, 9.533, 19.753], [0.543, 4.337, 23.001], [1.9, 9.537, 15.892], [0.54, 7.835, 23.004], [0.646, 6.216, 19.046], [1.689, 6.083, 23.424], [8.627, 9.723, 19.748], [1.689, 2.59, 23.417], [6.101, 4.082, 18.079], [3.692, 2.518, 19.636], [7.61, 2.69, 17.907], [3.125, 6.088, 21.892], [8.375, 9.588, 21.902], [4.492, 2.589, 23.362], [10.107, 4.447, 19.175], [6.933, 2.588, 23.421], [5.628, 7.263, 17.485], [2.558, 2.37, 15.806], [8.377, 2.588, 21.9], [9.874, 7.881, 19.246], [3.124, 2.589, 21.887], [8.76, 0.963, 17.685], [8.517, 2.656, 19.688], [9.787, 7.835, 21.419], [0.304, 8.297, 17.482], [2.017, 5.925, 17.366], [5.066, 7.025, 15.573], [4.534, 7.836, 21.41], [0.19, 2.456, 15.522], [3.52, 5.974, 15.818], [2.537, 2.261, 12.712], [9.248, 9.054, 14.34], [3.589, 0.386, 17.562], [6.704, 2.15, 13.75], [0.269, 8.474, 15.453], [4.625, 9.025, 12.503], [0.619, 9.566, 19.605], [7.257, 9.613, 10.102], [3.179, 0.512, 15.285], [2.732, 0.42, 10.696], [2.134, 2.589, 17.87], [4.355, 3.758, 15.883], [0.859, 6.411, 15.539], [4.716, 8.998, 15.14]]}, "run_times": ["melt and quench of 2 cells with the learned potential PET-MAD, 64 runs (160 atoms): 1,886 to 6,805 s each on 4 vCPUs (AMD EPYC, Intel Xeon).", "r²SCAN relaxation, 128 runs (160 atoms): 115 to 591 s each on 16 vCPUs (AMD EPYC, Intel Xeon).", "HSE06 single point, 4 runs (160 atoms): 429 to 851 s each on 16 vCPUs (AMD EPYC, Intel Xeon)."]}